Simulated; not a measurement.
{"formula": "C6H9FO4", "space_group": "P2_12_12_1", "property": "band gap", "method": {"name": "HSE06, without phonons or spin–orbit coupling, but for the values that name the coupling", "program": "dft", "known_error": "In our tests on crystals of molecules or rare-gas atoms, HSE06's gap was 2 to 4.6 eV narrower than our G₀W₀'s and 3.8 narrower than one measured band gap, though 0.3 above one edge of absorption."}, "values": {"band_gap_eV": 5.98, "gap_type": "direct", "valence_top_at": "Γ", "conduction_bottom_at": "Γ", "least_direct_gap_eV": 5.98, "band_gap_with_spin_orbit_eV": 5.98}, "structure": {"cell": {"a": 7.255, "b": 8.141, "c": 11.455}, "sites": [["C", "4a", 0.0442, 0.0714, 0.0793], ["C", "4a", 0.0416, 0.6427, 0.3093], ["C", "4a", 0.1686, 0.4481, 0.6945], ["C", "4a", 0.195, 0.3993, 0.3703], ["C", "4a", 0.2314, 0.5621, 0.308], ["C", "4a", 0.2494, 0.0472, 0.0861], ["H", "4a", -0.008, 0.6461, 0.4967], ["H", "4a", 0.0352, 0.0991, 0.2667], ["H", "4a", 0.0395, 0.5155, 0.7046], ["H", "4a", 0.1024, 0.8614, 0.3743], ["H", "4a", 0.1375, 0.3252, 0.6622], ["H", "4a", 0.1881, 0.8367, 0.6131], ["H", "4a", 0.2213, 0.1025, 0.4504], ["H", "4a", 0.2204, 0.0444, 0.6536], ["H", "4a", 0.2555, 0.5114, 0.631], ["O", "4a", 0.0422, 0.8135, 0.3049], ["O", "4a", 0.0443, 0.4113, 0.4361], ["O", "4a", 0.1709, 0.9976, 0.4779], ["O", "4a", 0.2106, 0.7231, 0.8673], ["F", "4a", 0.1599, 0.3488, 0.8899]], "relaxed_in": "r²SCAN+rVV10", "starting_structure": "a measured one from the Crystallography Open Database"}, "ground_state": {"method": "r²SCAN+rVV10", "program": "dft", "energy_above_hull_meV_per_atom": 226, "band_gap_eV": 4.63, "magnetic_order": "none"}, "notes_on_the_results": {"notes": ["Spin–orbit coupling doesn't change the gap in r²SCAN on this structure, and so is taken not to change HSE06's.", "The remaining notes are on the crystal's structure and ground state.", "Its volume ends 6% smaller than in the measured structure from which it began. The calculation leaves out thermal and zero-point expansion."]}, "run_times": {"this_property": ["HSE06 single point with band energies (80 atoms, 8 k-points, bands at 4 k-points): 66 s on 16 vCPUs (Intel Xeon).", "r²SCAN single point, 2 runs (80 atoms): 19 s (18 k-points) and 24 s (72 k-points) on 16 vCPUs.", "r²SCAN single point with band energies, 2 runs (80 atoms, 18 k-points): 14 s (bands at 14 k-points) and 95 s (bands at 60 k-points) on 16 vCPUs.", "r²SCAN+SOC single point with band energies (80 atoms, 18 k-points, with a search for the band edges over many further k-points): 8.0 min on 16 vCPUs (Intel Xeon).", "Together these used 3.1 vCPU-hours.", "Of these, the runs added for a study of the band edges with spin–orbit coupling (methods run: r²SCAN, r²SCAN+SOC) used 2.8 vCPU-hours.", "A calculation may also rest on runs that weren't added for it."]}}